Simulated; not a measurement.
{"formula": "LiNbO3", "space_group": "P4mm", "property": "orbital make-up of the electronic states", "method": {"name": "r²SCAN, with Löwdin's projections of the states", "program": "our DFT code", "known_error": "In our tests on 61 crystals, our DFT code and VASP agreed within 0.05 eV on a centre and 1 point on a share nine times in ten, but another choice of orbitals often changes a share by 10 to 60% of itself, and typically moves a centre by 0.1 eV, or by 0.3 for an early metal's d and 0.7 for a metal's p."}, "notes": ["Our DFT code projects the states on free atoms' orbitals, made orthogonal by Löwdin's method, and our own script averages over energy, so counts and shares are approximate.", "A shell's centre is the mean energy of the middle 80% of its filled states, over all its element's atoms, and its marks are the means around their 10% and 90% points. Its count includes its share of the bonds, so a formally empty shell has one too.", "What a shell has below the lowest energy that is counted, as in the 2s bands of N, O and F, is left out, so its count can be short.", "Energies are from the valence-band top, and states are counted down to −12 eV. A shell may have gaps between its marks, so its centre is a mean and needn't be a level. Weight in a distant band can pull a mark far out, and the centre too.", "The shares of the highest filled and the lowest empty state are means over any states that are degenerate with them. Those within 0.3 eV can differ, since a flatter band nearby can outweigh that state.", "The rest of the states lies in shells that aren't named, such as most elements' outer s, or in no orbital, as between the atoms. Most metals' empty p shells aren't projected on, so their neighbours' counts and shares take in part of that weight.", "The remaining notes are on the crystal's structure and ground state.", "The gap in r²SCAN is typically 20 to 30% too narrow, by our tests."], "structure": {"cell": {"a": 3.896, "c": 4.136}, "sites": [["Li", "1a", 0, 0, 0], ["Nb", "1b", 0.5, 0.5, 0.2697], ["O", "1b", 0.5, 0.5, 0.6995], ["O", "2c", 0.5, 0, 0.1786]], "relaxed_in": "r²SCAN", "starting_structure": "a calculated one from the Open Quantum Materials Database"}, "values": {"filled_shells": {"Nb 4d": {"electrons_per_atom": 2.6, "centre_eV": -3.62, "lower_mark_eV": -4.8, "upper_mark_eV": -1.8}, "O 2p": {"electrons_per_atom": 4.9, "centre_eV": -2.23, "lower_mark_eV": -4.4, "upper_mark_eV": -0.6}}, "shares_within_0.3_eV_of_the_valence_band_top_percent": {"O 2p": 98, "Nb 4d": 1, "the rest": 1}, "shares_within_0.3_eV_of_the_conduction_band_bottom_percent": {"Nb 4d": 96, "O 2p": 3, "the rest": 1}, "shares_of_the_highest_filled_state_percent": {"O 2p": 99, "the rest": 1}, "shares_of_the_lowest_empty_state_percent": {"Nb 4d": 100}}, "ground_state": {"method": "r²SCAN", "program": "our DFT code", "energy_above_hull_meV_per_atom": 86, "magnetic_order": "none"}, "notes_on_the_results": {"notes": ["The remaining notes are on the crystal's structure and ground state.", "The crystal lies 86 meV per atom above another structure of this formula, a measured one (COD 2101175) in space group R3c."]}, "run_times": {"this_property": ["Our DFT code, r²SCAN single point with density of states (5 atoms, 294 k-points, 14×14×14 k-mesh for the density of states): 23 s on 4 vCPUs (Intel Xeon)."]}}